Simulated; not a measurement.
{"formula": "Ni4GaGe", "space_group": "Pmc2_1", "property": "plasma frequency and Fermi velocity", "method": {"name": "r²SCAN", "program": "The DFT code and BoltzTraP2 26.3.1", "known_error": "In our tests on 28 metals, its plasma frequencies missed the measured ones by 13% in the median and were mostly too high, most of all in the magnets Fe and FeSn, at 1.7 and 2.6 times the measured."}, "notes": ["BoltzTraP2 interpolated the bands from 1680 irreducible k-points. The sums over the Fermi surface are at 300 K, without spin–orbit coupling. The plasma frequency is Drude's, unscreened. All electrons are taken to have one mean free path λ, which isn't calculated. Correlations that make electrons heavier are left out."], "structure": {"cell": {"a": 3.773, "b": 7.267, "c": 5.007}, "sites": [["Ni", "2a", 0, 0.0342, 0], ["Ni", "2a", 0, 0.3108, 0.3845], ["Ni", "2b", 0.5, 0.1814, 0.7155], ["Ni", "2b", 0.5, 0.4713, 0.1135], ["Ga", "2a", 0, 0.3609, 0.8559], ["Ge", "2b", 0.5, 0.1454, 0.245]], "relaxed_in": "r²SCAN", "starting_structure": "a calculated one, made by putting other elements into a structure from the Materials Project or the Crystallography Open Database and relaxing it with the learned potential PET-OMat"}, "values": {"plasma_frequency_eV": 2.92, "rms_fermi_velocity_1e5_m_per_s": 3.18, "resistivity_times_mean_free_path_1e-16_ohm_m2": 19.7, "lowest_plasma_frequency_eV": 2.4, "highest_plasma_frequency_eV": 3.66, "resistivity_times_mean_free_path_along_best_axis_1e-16_ohm_m2": 12.9, "resistivity_times_mean_free_path_along_worst_axis_1e-16_ohm_m2": 30.0}, "ground_state": {"method": "r²SCAN", "program": "dft", "energy_above_hull_meV_per_atom": 0, "magnetic_order": "none"}, "notes_on_the_results": {"notes": ["The plasma frequency is 3.66 eV along a, 2.54 along b and 2.40 along c, with a root mean square of 2.92. On their own k-mesh, these sums have 0.37 states per eV and atom at the Fermi level.", "The resistivity times λ is 12.9 × 10⁻¹⁶ Ω m² along a, 24.3 along b and 30.0 along c, with a harmonic mean of 19.7."]}, "run_times": {"this_property": ["r²SCAN single point with band energies, 8 runs (12 atoms, 320 k-points): from 15 s (bands at 105 k-points) to 52 s (bands at 840 k-points) on 16 vCPUs (AMD EPYC), summing to 4.5 min.", "BoltzTraP2, band interpolation and Boltzmann transport, 4 runs (12 atoms): from 5 s (6 bands, 105 irreducible k-points) to 25 s (8 bands, 1,680 irreducible k-points) on 4 vCPUs (AMD EPYC), summing to 44 s.", "Together these used 74 vCPU-minutes."]}}